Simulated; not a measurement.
{"formula": "Ba3SrPt8", "space_group": "R3m", "property": "orbital make-up of the electronic states", "method": {"name": "r²SCAN, with Löwdin's projections of the states", "program": "our DFT code", "known_error": "In our tests on 61 crystals, our DFT code and VASP agreed within 0.05 eV on a centre and 1 point on a share nine times in ten, but another choice of orbitals often changes a share by 10 to 60% of itself, and typically moves a centre by 0.1 eV, or by 0.3 for an early metal's d and 0.7 for a metal's p."}, "notes": ["Our DFT code projects the states on free atoms' orbitals, made orthogonal by Löwdin's method, and our own script averages over energy, so counts and shares are approximate.", "A shell's centre is the mean energy of the middle 80% of its filled states, over all its element's atoms, and its marks are the means around their 10% and 90% points. Its count includes its share of the bonds, so a formally empty shell has one too.", "Energies are from the Fermi level, and states are counted down to −12 eV, or −17 for Ba 5p. A shell may have gaps between its marks, so its centre is a mean and needn't be a level. Weight in a distant band can pull a mark far out, and the centre too.", "Densities of states are of both spins, and are converged to about 5%, except beside narrow peaks and in dips. Those at the Fermi level are averaged over about 0.1 eV, so beside a steep edge they take in its tail.", "The rest of the states lies in shells that aren't named, such as most elements' outer s, or in no orbital, as between the atoms. Most metals' empty p shells aren't projected on, so their neighbours' counts and shares take in part of that weight.", "The empty d shells of Ba and Sr are projected on for the shares, and not for the counts.", "The d shells of Ba and Sr are wide enough to take in part of the neighbours' states, so their weight at the Fermi level can be too high.", "These states are calculated without spin–orbit coupling, which would split Ba 5p and Pt 5d."], "structure": {"cell": {"a": 5.621, "c": 27.524}, "sites": [["Ba", "3a", 0, 0, 0], ["Ba", "3a", 0, 0, 0.1251], ["Ba", "3a", 0, 0, 0.5], ["Sr", "3a", 0, 0, 0.6249], ["Pt", "3a", 0, 0, 0.3122], ["Pt", "3a", 0, 0, 0.8127], ["Pt", "9b", 0.1661, 0.8339, 0.8972], ["Pt", "9b", 0.1676, 0.8324, 0.3944]], "relaxed_in": "r²SCAN", "starting_structure": "a calculated one from the Alexandria database"}, "values": {"filled_shells": {"Ba 5p": {"electrons_per_atom": 5.9, "centre_eV": -13.6, "lower_mark_eV": -14.4, "upper_mark_eV": -11.9}, "Pt 5d": {"electrons_per_atom": 9.2, "centre_eV": -3.09, "lower_mark_eV": -4.9, "upper_mark_eV": -1.4}}, "states_at_the_fermi_level_per_eV_per_atom": 0.53, "mean_states_per_eV_per_atom_in_ranges_from_the_fermi_level": {"−1.5 to 0 eV": 0.51, "−0.3 to 0 eV": 0.39, "0 to 0.3 eV": 0.6, "0 to 1.5 eV": 0.4}, "shares_at_the_fermi_level_percent": {"Pt 5d": 57, "Ba 5d": 14, "Sr 4d": 3, "the rest": 26}, "states_at_the_fermi_level_per_eV_per_atom_of_its_element": {"Ba 5d": 0.3, "Sr 4d": 0.19, "Pt 5d": 0.46}}, "ground_state": {"method": "r²SCAN", "program": "our DFT code", "energy_above_hull_meV_per_atom": 6, "magnetic_order": "none"}, "notes_on_the_results": {"notes": ["Within 1.5 eV of the Fermi level the density of states, per eV and atom and averaged over about 0.1 eV, is highest (1.35) at −1.45 eV. Within 1.5 eV of the Fermi level it is lowest (0.19) at +0.70 eV."]}, "run_times": {"this_property": ["Our DFT code, r²SCAN single point with density of states, 2 runs (12 atoms, 8×8×8 k-mesh, 14×14×14 k-mesh for the density of states): 96 s to 1.9 min each on 16 vCPUs (AMD EPYC).", "Of these, the runs added for the analysis of the shells (methods run: r²SCAN) used 30 vCPU-minutes.", "Of these, the runs added for the analysis of the Fermi level (methods run: r²SCAN) used 26 vCPU-minutes.", "A calculation may also rest on runs that weren't added for it."]}}